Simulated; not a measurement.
{"formula": "MnF3·3H2O", "space_group": "P2_1/c", "property": "magnetic ordering temperature, exchange couplings and magnons", "method": {"name": "r²SCAN+U+rVV10 (U = 1.7 eV on Mn) fit to collinear orders' energies, with a classical Monte Carlo", "program": "The DFT code and UppASD 6.0.2", "known_error": "On oxides and fluorides with a U it was mostly too low, and came within a quarter of the measured ordering temperature for 7 of 9 in our first test but only 1 of 11 in a second, where it gave 0.1 to 2 times the measured one, and it was far too high for a ferromagnetic iodide."}, "notes": ["These values belong to the calculated collinear order, which may well not be the real one, and another order would have others.", "The couplings are from the energies of collinear orders, with the relaxed crystal held. 12 runs were made, in cells of up to 104 atoms. The k-meshes have 12 to 24 points.", "The Curie–Weiss temperature is much rougher than an ordering temperature, and can have the wrong sign where couplings compete.", "A coupling's neighbours are the number of such pairs that an atom of its first site has, on average.", "With the same couplings, quantum spins S would have mean-field and Curie–Weiss temperatures (S + 1)/S times as large as these classical ones.", "With a U the couplings and magnons may still be too strong. Classical spins order too low, which can hide that in the temperature.", "An element's sites are numbered as they come in the structure.", "The remaining notes are on the crystal's structure and ground state.", "In our tests on oxides, the gap in r²SCAN with a U missed measured ones by 0.5 eV on average, and was about as often too wide as too narrow.", "r²SCAN+U+rVV10 can choose the wrong magnetic order, or give one to a crystal that really has none."], "caution": "The crystal's structure or ground state is in some doubt; see the notes after the results.", "values": {"curie_temperature_K": null, "mean_field_temperature_K": 14, "curie_weiss_temperature_K": 14, "model_keeps_the_order": true, "magnon_bandwidth_meV": 3.6, "spin_wave_stiffness_meV_Å2": 1.6, "exchange_stiffness_pJ_per_m": 0.02, "mean_spins_with_what_they_induce_μB": {"Mn1": 4.0, "Mn2": 4.0}, "chief_couplings": [{"pair": "Mn1–Mn2", "distance_Å": 4.91, "neighbours": 2, "J_meV": 1.73}, {"pair": "Mn1–Mn2", "distance_Å": 5.41, "neighbours": 2, "J_meV": -0.01}, {"pair": "Mn1–Mn2", "distance_Å": 6.28, "neighbours": 2, "J_meV": 0.02}, {"pair": "Mn1–Mn1", "distance_Å": 5.65, "neighbours": 4, "J_meV": 0.03}, {"pair": "Mn1–Mn1", "distance_Å": 6.19, "neighbours": 2, "J_meV": 0.0}, {"pair": "Mn2–Mn2", "distance_Å": 5.65, "neighbours": 4, "J_meV": 0.01}, {"pair": "Mn2–Mn2", "distance_Å": 6.19, "neighbours": 2, "J_meV": 0.04}]}, "structure": {"cell": {"a": 8.271, "b": 9.441, "c": 6.194, "beta": 95.83}, "sites": [["Mn", "2a", 0, 0, 0], ["Mn", "2d", 0.5, 0, 0.5], ["O", "4e", 0.0156, 0.1011, 0.304], ["O", "4e", 0.2115, 0.0945, 0.9375], ["O", "4e", 0.3819, 0.7019, 0.908], ["H", "4e", 0.0219, 0.698, 0.1772], ["H", "4e", 0.1176, 0.0894, 0.3976], ["H", "4e", 0.2455, 0.0796, 0.791], ["H", "4e", 0.3072, 0.0766, 0.0421], ["H", "4e", 0.2899, 0.6877, 0.7993], ["H", "4e", 0.4412, 0.7829, 0.8575], ["F", "4e", 0.111, 0.6459, 0.6365], ["F", "4e", 0.2958, 0.0695, 0.5471], ["F", "4e", 0.4686, 0.0623, 0.2141]], "relaxed_in": "r²SCAN+U+rVV10 (U = 1.7 eV on Mn)", "starting_structure": "a measured one from the Crystallography Open Database"}, "ground_state": {"method": "r²SCAN+U+rVV10", "program": "dft", "energy_above_hull_meV_per_atom": 0, "magnetic_order": "ferromagnetic", "kind_of_order_is_decided_in_this_method": false}, "notes_on_the_results": {"notes": ["They are fitted to E = −Σ J e·e over pairs of unit vectors, so a positive J favours parallel spins. There are 7 couplings, out to 6.3 Å, which take in those of longer bonds. The fit has no separate term for one bond within that reach, at 6.28 Å, so its coupling is either missing or taken in by others. The fit misses the energies by 0.00 meV per spin, where those energies span 3.6 meV per spin.", "All of one atom's couplings add up to: Mn1 +3.60, Mn2 +3.60 meV.", "In the model this order is stable against every small turn, so no spiral, canting or other order lies lower.", "In a classical Monte Carlo (UppASD) it orders at 3.6 K, against 14 K in mean field. In one direction the order has next to no stiffness, so the Monte Carlo's figure depends much on the shape of the sample that was simulated, and isn't given as a value.", "The magnons are from linear spin-wave theory without anisotropy. Their stiffness is the geometric mean of three principal values that run from 0.33 to 21 meV Å².", "The remaining notes are on the crystal's structure and ground state.", "Its volume ends 6% smaller than in the measured structure from which it began. The calculation leaves out thermal and zero-point expansion.", "The magnetic order is undecided, since the lowest states are too close to rank with confidence."]}, "run_times": {"this_property": ["r²SCAN+U+rVV10 single point, 12 runs (spin-polarised): from 16 s (52 atoms, 24 k-points) to 68 s (104 atoms, 12 k-points) on 16 vCPUs (Intel Xeon), summing to 7.3 min.", "UppASD, classical Heisenberg Monte Carlo temperature scan with the model's ground state and spin waves (4 spins and 24 couplings per cell, supercells of some thousands of spins): 33 s on 16 vCPUs (AMD EPYC).", "Together these used 2.1 vCPU-hours."]}}